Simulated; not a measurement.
{"formula": "SrAl2", "space_group": "Fd-3m", "property": "surface energy and work function", "of": {"face": "(1 1 1)", "terminations": ["Al, with Sr at 0.60 Å beneath it as cut", "Sr, with 3 Al at 1.79 Å beneath it as cut"]}, "method": {"name": "r²SCAN on a slab", "program": "dft", "known_error": "In our r²SCAN tests, work functions were 0.2 eV too low on average and up to 0.7 (37 faces of 16 crystals), and five elements' mean surface energies within 21% of measurement; compounds' are untested."}, "notes": ["The surface stress is rough: in our test on one face of a metal, it went from 0.8 to 1.9 N/m with the mesh and the thickness.", "The cut breaks 30.4 Sr–Al (3.43 Å), 10.1 Al–Al (2.92 Å) and 10.1 Sr–Sr (3.58 Å) bonds per nm², for the two new faces together.", "The slab's two sides differ, so its energy and stress are their means, and any pair of numbers is in the order of the terminations.", "The slab is bare and stoichiometric. A learned potential (PET-OMat) chose its cut and starting positions, from which r²SCAN relaxed it, with its middle held. A reconstruction may have been missed, and no other thickness was tried.", "The remaining notes are on the crystal's structure and ground state.", "A real form can lie above another if it is made at high pressure or temperature. DFT can also misrank two forms, as r²SCAN puts rutile above anatase, and hcp Co above bcc."], "caution": "The crystal's structure or ground state is in some doubt; see the notes after the results.", "values": {"mean_surface_energy_J_per_m2": 0.85, "work_function_eV": [2.98, 1.78], "mean_tensile_surface_stress_averaged_over_directions_N_per_m": 1.1, "outer_atoms_move_out_from_slab_middle_A": [{"Al": -0.42}, {"Sr": 0.04}]}, "structure": {"origin_choice": 2, "cell": {"a": 8.262}, "sites": [["Sr", "8a", 0.125, 0.125, 0.125], ["Al", "16d", 0.5, 0.5, 0.5]], "relaxed_in": "r²SCAN", "starting_structure": "a calculated one from the Materials Project", "slab": {"atoms": 18, "thickness_A": 14.3, "surface_cell": {"a": 5.84, "b": 5.84, "gamma": 120.0}}}, "ground_state": {"method": "r²SCAN", "program": "dft", "energy_above_hull_meV_per_atom": 16, "magnetic_order": "none"}, "notes_on_the_results": {"notes": ["Another cut of this face gives 0.79 J/m².", "The remaining notes are on the crystal's structure and ground state.", "The crystal lies 16 meV per atom above another structure of this formula, one from the Materials Project in space group Imma."]}, "run_times": {"this_property": ["The learned potential PET-OMat, first guess at the structure, which DFT may not use (6 atoms): 11 s on 4 vCPUs (AMD EPYC).", "The learned potential PET-OMat, screening and relaxations of candidate slabs, 4 runs (at most 112 atoms): from 38 s (1 face) to 3.0 min (7 faces) on 16 vCPUs (AMD EPYC), summing to 5.5 min.", "r²SCAN relaxation in a fixed cell, 7 runs (cell with vacuum): from 13 s (18 atoms, 49 k-points, 4 steps) to 63 s (48 atoms, 28 k-points, 5 steps) on 16 vCPUs (AMD EPYC), summing to 4.1 min.", "r²SCAN single point, 10 runs: from 12 s (18 atoms, 100 k-points, cell with vacuum) to 54 s (48 atoms, 50 k-points, cell with vacuum) on 16 vCPUs (AMD EPYC), summing to 5.1 min.", "r²SCAN single point, 3 runs (6 atoms): from 27 s (1,400 k-points) to 47 s (1,610 k-points) on 4 vCPUs (AMD EPYC), summing to 1.7 min.", "Together these used 4.0 vCPU-hours.", "These runs were for 7 cuts of its faces together."]}}